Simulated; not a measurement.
{"formula": "CaP2O6", "space_group": "Cc", "property": "point defect", "of": {"defect": "C on O's site", "site": ["O", "4a", 0.1126, 0.1048, 0.5414]}, "method": {"name": "r²SCAN supercell at one k-point, searched from several starting structures in PBEsol, relaxed in VASP, given its energies by single points in our DFT code, corrected for its size, and set against HSE06's band edges", "program": "VASP 6.6.1 for the supercells' structures, with our DFT code for their energies, our DFT code for the band edges and the permittivity, and pydefect 0.10.1 for the correction", "known_error": "Twenty-four acceptors' levels were 0.26 eV from measured ones on average, and mostly too deep; formation energies were 0.5 eV off for Schottky and Frenkel pairs, nearly all in halides, and a like calculation of neutral oxygen vacancies was 0.8 eV off. All those tests but the oxygen vacancies' had VASP's energies for the supercells, and not our DFT code's. The cells weren't relaxed again in our DFT code, which would usually change the energies only slightly. A capture's relaxation and emission peak are more sensitive to that."}, "notes": ["Charges from +2 to −2 were calculated, in a supercell of 144 atoms whose images lie 13.5 Å apart. There, at one mean-value k-point, away from Γ, VASP relaxed 17 defect structures with PBEsol, and then, with r²SCAN, the best at each charge that the defect held. A relaxation stops, often at its first step in the second functional, once it is predicted to gain under 4 meV more in the first or 8 meV in the second, and that gain is counted. One that runs out of steps may have up to 50 meV left. The size correction (after Kumagai and Oba) uses a static permittivity of 5.8 to 13.6 by axis. Of three sites it is on the one that is lowest at a charge of −2, by 2.42 and 2.71 eV in PBEsol. Its other charges were started only there, and on another site its levels may differ. Of the 24 sites that O has, only three were calculated.", "The remaining notes are on the crystal's structure and ground state.", "A real form can lie above another if it is made at high pressure or temperature. DFT can also misrank two forms, as r²SCAN puts rutile above anatase, and hcp Co above bcc.", "The gap in r²SCAN is typically 20 to 30% too narrow, by our tests."], "caution": "Some of these results are doubtful; see the notes after them.", "values": {"host_band_gap_eV": 7.69, "stable_charges": [2, 1, 0, -1, -2], "transition_levels": [{"charges": "+2/+1", "above_valence_band_eV": 1.6, "below_conduction_band_eV": 6.09}, {"charges": "+1/0", "above_valence_band_eV": 3.65, "below_conduction_band_eV": 4.04}, {"charges": "0/-1", "above_valence_band_eV": 4.03, "below_conduction_band_eV": 3.66}, {"charges": "-1/-2", "above_valence_band_eV": 5.09, "below_conduction_band_eV": 2.6}], "formation_energy_with_fermi_level_at_valence_band_top_eV": {"+2": null, "+1": 0.32, "0": 3.98, "-1": 8.01, "-2": 13.1}, "formation_energy_with_fermi_level_in_mid_gap_eV": 3.98, "growth_for_these_energies": {"favours_the_defect": "most", "chemical_potentials_from_elements_at_0_K_eV": {"C": 0.0, "O": -3.08}, "in_equilibrium_with": ["elemental C", "elemental P", "solid Ca₄P₆O₁₉ from the Materials Project", "solid Ca₂P₆O₁₇ from the Materials Project"]}, "unpaired_electrons": {"+2": null, "+1": 1, "0": 0, "-1": 1, "-2": 0}}, "structure": {"cell": {"a": 13.694, "b": 20.015, "c": 6.757, "beta": 94.62}, "sites": [["Ca", "4a", 0, 0.0526, 0], ["Ca", "4a", -0.0005, 0.432, 0.508], ["Ca", "4a", 0.2429, 0.3096, 0.5157], ["Ca", "4a", 0.2569, 0.1919, 0.9923], ["P", "4a", 0.0733, 0.2939, 0.1738], ["P", "4a", 0.0854, 0.1681, 0.6642], ["P", "4a", 0.1696, 0.0703, 0.3736], ["P", "4a", 0.1854, 0.4452, 0.8353], ["P", "4a", 0.3173, 0.445, 0.1964], ["P", "4a", 0.3497, 0.0674, 0.6288], ["P", "4a", 0.4196, 0.1774, 0.3646], ["P", "4a", 0.4368, 0.3131, 0.8367], ["O", "4a", 0.0163, 0.2299, 0.2362], ["O", "4a", 0.0295, 0.3059, 0.951], ["O", "4a", 0.0558, 0.3516, 0.3047], ["O", "4a", 0.0768, 0.146, 0.873], ["O", "4a", 0.1029, 0.0159, 0.2922], ["O", "4a", 0.109, 0.4895, 0.9065], ["O", "4a", 0.1126, 0.1048, 0.5414], ["O", "4a", 0.1565, 0.2236, 0.6451], ["O", "4a", 0.1522, 0.3902, 0.6963], ["O", "4a", 0.1785, 0.2745, 0.1696], ["O", "4a", 0.2069, 0.1196, 0.2351], ["O", "4a", 0.2505, 0.4124, 0.0183], ["O", "4a", 0.2586, 0.0347, 0.502], ["O", "4a", 0.2658, 0.4856, 0.7288], ["O", "4a", 0.3183, 0.1124, 0.7867], ["O", "4a", 0.3172, 0.4007, 0.3732], ["O", "4a", 0.3396, 0.2787, 0.8297], ["O", "4a", 0.3515, 0.2301, 0.4209], ["O", "4a", 0.4037, 0.1073, 0.4674], ["O", "4a", 0.4174, 0.0121, 0.6981], ["O", "4a", 0.4175, 0.4629, 0.1406], ["O", "4a", 0.4217, 0.1623, 0.1483], ["O", "4a", 0.4393, 0.3802, 0.745], ["O", "4a", 0.4789, 0.3134, 0.0656]], "relaxed_in": "r²SCAN", "starting_structure": "a measured one from the Crystallography Open Database"}, "ground_state": {"method": "r²SCAN", "program": "our DFT code", "energy_above_hull_meV_per_atom": 18, "magnetic_order": "none"}, "notes_on_the_results": {"notes": ["Aligned by the mean electrostatic potential, HSE06's valence-band top lies 0.84 eV below r²SCAN's, and its conduction-band bottom 0.35 eV above r²SCAN's, whose gap is 6.50 eV with the supercell's settings. Unless it is said below, a deep level stays put while those edges move, so its depth changes by that edge's shift.", "The formation energies and levels are from single points in our DFT code with r²SCAN, at the same k-point, on the structures that VASP relaxed: the perfect cell's and the defect's at charges of +2, +1, 0, −1 and −2. The elements' energies are our DFT code's too, as the chemical potentials are. The structures, the spins, the orbitals that decide which states count and the relaxation that follows a capture are VASP's. So are r²SCAN's own gap and band edges above, and the energy by which the perfect crystal traps a carrier, which therefore compares only roughly with the energies here.", "At a charge of −2, it has 2 P at 1.62 Å, where O had 2 P at 1.58 Å, and lies 0.3 Å off the site. At a charge of −1, with one unpaired electron and 70% of the atoms' spin on one C, it has 2 P at 1.69 Å, where O had 2 P at 1.58 Å, and lies 0.3 Å off the site. At a charge of 0, it has 1 O at 1.52 Å and 2 P at 1.73 Å, where O had 2 P at 1.58 Å, and lies 0.7 Å off the site, and one O atom has moved 0.8 Å towards the defect's site. At a charge of +1, with one unpaired electron and 63% of the atoms' spin on one C, it has 1 O at 1.43 Å and 1 P at 1.78 Å, where O had 2 P at 1.58 Å (of which 1 P is now 1.78 Å away), and lies 0.7 Å off the site, and one O atom has moved 1.0 Å towards the defect's site. At a charge of +2, it has 1 O at 1.31 Å, where O had 2 P at 1.58 Å (of which 2 P are now 1.83 Å away), and lies 0.8 Å off the site, and one O atom has moved 1.1 Å towards the defect's site.", "These energies put the crystal 2 meV per atom above its competing phases of other formulas, which is within the functional's error, so it is taken as level with them, which narrows the chemical potentials' range or fixes them.", "O₂ is taken as no richer than at 1000 K and 1 bar, and all else is at 0 K. With the Fermi level near enough to the valence-band top, or less than 1.14 eV below the conduction-band bottom, its energy is below zero, so it would form until it had pushed the Fermi level back.", "Only the nearest neighbours are listed, so longer bonds may be left out. HSE06 often makes so wide a gap too narrow, by a few tenths of an eV or, in the widest, by over 2 eV, so levels may lie further from one edge or both than is given, and one just inside the true gap may be missed. The edges' error also passes into the formation energies of charged states, and of those with a shallow or localised carrier.", "With two or more holes, this defect may have a lower structure than the search found, since the atoms around it can then bond or move in more ways than were tried. So the values that this is likeliest to change aren't given, and the others are for the structures that were found.", "The remaining notes are on the crystal's structure and ground state.", "The crystal lies 18 meV per atom above another structure of this formula, a measured one (COD 4000621) in space group Cc too but with its atoms arranged differently."]}, "run_times": {"this_property": ["Our DFT code, r²SCAN single point (72 atoms, 12 k-points): 14 s on 16 vCPUs (AMD EPYC).", "Our DFT code, HSE06 single point with band energies (72 atoms, 6 k-points, bands at 1 k-point): 6.5 min on 32 vCPUs (AMD EPYC).", "Our DFT code, r²SCAN single point with band energies (72 atoms, 24 k-points, bands at 4 k-points): 42 s on 16 vCPUs (AMD EPYC).", "Our DFT code, r²SCAN DFPT Γ-point phonons, permittivity and Born charges with their ground state (72 atoms, 12 k-points, further k-points of its own for the field's response): 9.6 min on 16 vCPUs (AMD EPYC).", "pydefect, finite-size charge corrections, 19 runs: 2 to 4 s each on 4 vCPUs, summing to 50 s.", "Our DFT code, r²SCAN single point, 6 runs (144 atoms, 1 k-point): from 50 s to 3.0 min (charged cell) on 4 vCPUs (Intel Xeon), summing to 12 min.", "Its runs, timed or not, include those on the perfect crystal, and any on an element, but not those behind its hull of competing phases."]}}